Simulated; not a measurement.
{"formula": "Ni31Si12", "space_group": "P321", "property": "electric field gradients and quadrupole couplings", "method": {"name": "r²SCAN", "program": "our DFT code", "known_error": "In our tests on 74 crystals, 83 quadrupole couplings of various elements lay typically 10% from the measured ones, and within 25% four times in five, though small ones can be far off."}, "notes": ["The gradients are for atoms at rest. Vzz is the tensor's principal value of largest size. A coupling is the size of eQVzz/h, for the isotope's tabulated quadrupole moment Q (Stone, IAEA, INDC(NDS)-0833, 2021). A site's number counts its element's sites in the structure's order."], "caution": "Some of these results are doubtful; see the notes after them.", "structure": {"cell": {"a": 6.596, "c": 12.156}, "sites": [["Ni", "1a", 0, 0, 0], ["Ni", "2c", 0, 0, 0.4028], ["Ni", "2d", "1/3", "2/3", 0.0669], ["Ni", "2d", "1/3", "2/3", 0.573], ["Ni", "6g", 0.0335, 0.3577, 0.1949], ["Ni", "6g", 0.0364, 0.7022, 0.6979], ["Ni", "6g", 0.0604, 0.6921, 0.9036], ["Ni", "6g", 0.0792, 0.4127, 0.4047], ["Si", "2c", 0, 0, 0.207], ["Si", "2d", "1/3", "2/3", 0.2734], ["Si", "2d", "1/3", "2/3", 0.7748], ["Si", "3e", 0.3509, 0, 0], ["Si", "3f", 0.682, 0, 0.5]], "relaxed_in": "r²SCAN", "starting_structure": "a measured one from the Crystallography Open Database"}, "values": {"sites": {"Ni1": {"Vzz_1e21_V_per_m2": 2.28, "asymmetry": 0.0, "Vzz_axis": "along c (towards a neighbouring Si)", "isotope": "61Ni", "quadrupole_coupling_size_MHz": 8.92, "highest_NQR_line_MHz": 4.46}, "Ni2": {"Vzz_1e21_V_per_m2": -1.67, "asymmetry": 0.0, "Vzz_axis": "along c (along its bonds to Ni and Si)", "isotope": "61Ni", "quadrupole_coupling_size_MHz": 6.54, "highest_NQR_line_MHz": 3.27}, "Ni3": {"Vzz_1e21_V_per_m2": -0.08, "asymmetry": 0.0, "Vzz_axis": "along c (towards a neighbouring Si)", "isotope": "61Ni", "quadrupole_coupling_size_MHz": 0.302, "highest_NQR_line_MHz": 0.151}, "Ni4": {"Vzz_1e21_V_per_m2": 0.33, "asymmetry": 0.0, "Vzz_axis": "along c (towards a neighbouring Si)", "isotope": "61Ni", "quadrupole_coupling_size_MHz": 1.29, "highest_NQR_line_MHz": 0.643}, "Ni5": {"Vzz_1e21_V_per_m2": 1.41, "asymmetry": 0.84, "Vzz_axis": "at 64° to its shortest bond (to Si)", "isotope": "61Ni", "quadrupole_coupling_size_MHz": 5.53, "highest_NQR_line_MHz": 3.07}, "Ni6": {"Vzz_1e21_V_per_m2": 1.48, "asymmetry": 0.47, "Vzz_axis": "at 58° to its shortest bond (to Si)", "isotope": "61Ni", "quadrupole_coupling_size_MHz": 5.79, "highest_NQR_line_MHz": 3.0}, "Ni7": {"Vzz_1e21_V_per_m2": 2.95, "asymmetry": 0.53, "Vzz_axis": "at 80° to its shortest bond (to Si)", "isotope": "61Ni", "quadrupole_coupling_size_MHz": 11.6, "highest_NQR_line_MHz": 6.05}, "Ni8": {"Vzz_1e21_V_per_m2": 2.15, "asymmetry": 0.76, "Vzz_axis": "at 89° to its shortest bond (to Si)", "isotope": "61Ni", "quadrupole_coupling_size_MHz": 8.42, "highest_NQR_line_MHz": 4.59}, "Si1": {"Vzz_1e21_V_per_m2": 2.81, "asymmetry": 0.0}, "Si2": {"Vzz_1e21_V_per_m2": 1.61, "asymmetry": 0.0}, "Si3": {"Vzz_1e21_V_per_m2": 3.0, "asymmetry": 0.0}, "Si4": {"Vzz_1e21_V_per_m2": 0.71, "asymmetry": 0.75}, "Si5": {"Vzz_1e21_V_per_m2": -2.1, "asymmetry": 0.84}}}, "ground_state": {"method": "r²SCAN", "program": "our DFT code", "energy_above_hull_meV_per_atom": 2, "magnetic_order": "none"}, "notes_on_the_results": {"notes": ["At Ni3, a coarser mesh of k-points changes the gradient by 40%.", "By Löwdin's projections, Ni1's d orbitals hold 8.91 electrons, and dxy + dx²−y² − (dxz + dyz)/2 − dz² is −0.02, with z along the axis of Vzz; Ni7's d orbitals hold 8.91 electrons, and dxy + dx²−y² − (dxz + dyz)/2 − dz² is −0.03, with z along the axis of Vzz; Ni8's d orbitals hold 8.92 electrons, and dxy + dx²−y² − (dxz + dyz)/2 − dz² is −0.01, with z along the axis of Vzz. These counts move charge from anions to cations, so they compare only between sites with like neighbours, and to about 0.03 electron. A positive imbalance makes Vzz more positive, but uneven p orbitals, which aren't counted, often outweigh it.", "The gradient at Ni1, Ni2, Ni3, Ni4, Ni5, Ni6, Ni7 and Ni8 is less sure than the known error says. In our repeats of gradients over 0.3 × 10²¹ V/m² that passed our other checks, our DFT code's and VASP's sizes differed by over a quarter at 17 of 48 sites of Ni and 12 of 44 of Ir, against 4% of all others.", "At Si1, Si2, Si3, Si4 and Si5, a coarser mesh of k-points may change the gradient by up to a quarter, or by 0.04 × 10²¹ V/m² where it is small.", "Where the asymmetry is near 1, Vzz's sign and axis say little."]}, "run_times": {"this_property": ["Our DFT code, r²SCAN single point with electric field gradients, 2 runs (43 atoms): 1.8 min (196 k-points) and 2.9 min (243 k-points) on 16 vCPUs (AMD EPYC).", "Our DFT code, r²SCAN single point (43 atoms, 243 k-points): 2.3 min on 16 vCPUs (AMD EPYC).", "Together these used 1.9 vCPU-hours."]}}